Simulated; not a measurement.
{"film": "amorphous In–Ga–Zn oxide (In:Ga:Zn = 4:2:3)", "defect": "one added H", "method": "Plane-wave PAW DFT in VASP 6.6.1, with the potentials In_d, Ga_d_GW, Zn, O and H, at 450 eV, in a periodic amorphous cell of about 72 metal atoms, made self-consistent at the one k-point (¼, ¼, ¼). Each run begins with a rough one in PBEsol, which in a charged cell gives a BRMIX warning, as it starts from neutral atoms. Every run is a single point at a structure that r²SCAN relaxed in our DFT code, in a cell that a learned potential had quenched. A defect's structure is a minimum from a search about one site. It needn't be the lowest there, nor its charge the stable one. The cell has one defect for about 100 O, and a uniform background cancels any charge. Its O are matched to the perfect film's by the least movement, which also names any vacant site, and a distance from the defect is from the nearest of that site and its H. r²SCAN and LAK are meta-GGAs, and HSE06 is a screened hybrid. A shift is a core electron's binding energy, as XPS sees it, less its element's mean in the perfect cell. An initial-state shift has no hole, and is that of the depth of r²SCAN's 1s level, for the metals too. A shift with the hole comes from the cost in total energy of taking an electron from one atom's O 1s, In 3d, Ga 2p or Zn 2p shell and out of the cell, while the valence electrons relax, without spin, and the atoms and the other core electrons are held. That cost less the 1s level's depth is set against its mean over eight O, or two atoms of that metal, drawn at random from the perfect cell, and the difference is added to the initial-state shift. A defect's cell is aligned with the perfect one on the levels of the half of the atoms that lie furthest from the defect. The atoms described are any hydroxyl's O, the nearest metal to any H on metal and, where electrons are trapped, the nearby metal or pair of metals whose spheres gain most s electrons in r²SCAN. Beside an H, those must also match the metals that hold the electrons in our DFT code. If that leaves no O or no metal, the most changed one is added, which is that within 4 Å whose 1s level the defect moves most, up or down. In, Ga and Zn count as bonded to O within 2.65, 2.35 and 2.5 Å, and to H within 2.45, 2.2 and 2.25, and H to O within 1.3.", "film's_making": "The film is modelled by 6 cubic, periodic and stoichiometric cells of 168 atoms, with no surface and no hydrogen of their own. A learned potential cooled each from a melt, at 10 K/ps from 1,900 to 700 K, at no pressure. 2 more of this film's cells were dropped for beginning to crystallise. r²SCAN relaxed the cells to zero pressure, though a cube keeps a shear stress of about 1 GPa, and aged them: it put a vacancy (neutral, and +2) or a proton at each O, or a hydride beside each metal atom, relaxed, undid that and relaxed again, and kept any form that was over 0.04 eV lower with no O–O or metal–metal bond. A wider search can still find lower ones. A sputtered or ALD film isn't made so, and its structure may differ.", "known_errors": "An initial-state shift can have the wrong sign beside a defect: in our first 450 or so defects, r²SCAN's hole added 0.4 to 1.0 eV at a hydroxyl, and took 0.3 to 1.0 eV from a metal with trapped electrons, 0.2 ± 0.1 from a hydride's metal and 0.1 ± 0.2 from an O beside a vacancy. Beside a charged defect that was alone, with no free carriers, the shifts would be roughly 0.2 eV higher for each positive charge and lower for each negative one, which can be 100% of them, and that isn't added. The few drawn atoms leave the zero of the shifts with a hole unsure by about 0.04 eV, or 8% of a shift of 0.5 eV. In five defects' cells, a cutoff of 600 eV or four k-points moved r²SCAN's shifts by at most 0.01 eV, or 2% of their mean size. Between gases, such shifts were within about 5% of those of PySCF with all electrons, though each metal had only two or three gases. No larger cell was tried, and no second code has repeated a film.", "lab_check": "Against hydroxyls' measured O 1s shifts in eight crystalline hydroxides and oxyhydroxides, r²SCAN's were 14% (0.16 eV) off on average, mostly too small, which passes our bar of 25%. LAK's and HSE06's were 12% off. In amorphous InGaZnO₄, ZnGa₂O₄ and ZnAl₂O₄, seven separations of O 1s from a metal's line, less the same in that metal's own oxide, were 92% (0.23 eV) off in r²SCAN, which misses that bar, though the sources themselves scatter by 0.1 to 0.3 eV. The shifts of metal–metal bonds in GaSe and InSe had the right sign and were 33% too small, but are too few for a test. No shift at a vacancy or a hydride was checked.", "series": "XPS shifts: added H atoms in amorphous In–Ga–Zn oxide (In:Ga:Zn = 4:2:3)", "cell": {"name": "cell 1, site 167", "atoms_with_no_defect": "In32 Ga16 Zn24 O96", "side_Å": 12.83, "film's_density_g/cm³": 6.04}, "charge": "+1", "hydrogen_is": "a hydroxyl", "atoms_within_4_Å_of_the_defect_or_described_below,_by_their_numbers_in_this_cell,_xyz_in_Å": "H 168: 0.00 0.00 0.00; O 111: -0.94 0.25 -0.01; O 105: 2.04 0.04 1.54; O 128: 1.03 2.43 0.18; In 30: -1.02 2.40 -0.56; Ga 38: 1.17 1.62 1.81; In 8: -2.10 -1.22 -1.33; O 125: -0.12 -1.61 2.25; In 27: -1.89 -0.11 2.12; O 96: 2.40 -0.45 -1.68; O 140: -0.01 1.76 -2.44; O 167: -0.40 1.24 2.71; Ga 41: -0.10 -2.99 1.03; O 107: -1.15 -2.93 -0.43; O 75: -0.76 -1.16 -2.90; Zn 55: 1.14 -1.27 -2.73; In 6: 2.20 1.62 -1.73; O 99: -3.25 -1.00 0.48; Ga 33: 1.61 -1.17 2.86; O 108: -3.18 2.25 -0.63", "atoms": [{"line": "O 1s of atom 111", "is": "a hydroxyl's O", "neighbours_(and_how_many_O_each_metal_has)": "In at 2.22 Å (6 O), In at 2.29 Å (6 O), In at 2.36 Å (7 O); H at 0.971 Å", "from_the_defect_Å": 0.97, "in_the_perfect_film": "In at 2.10 Å (6 O), In at 2.12 Å (6 O), In at 2.13 Å (6 O)", "moved_from_there_Å": 0.32, "initial-state_shift_in_r²SCAN_eV": 1.19, "of_which_the_change_from_the_perfect_film_eV": 1.56, "shift_with_the_hole_eV": {"r²SCAN": 1.94, "LAK": 2.13, "HSE06": 1.98}}, {"line": "Zn 2p of atom 55", "is": "the most changed metal within 4 Å", "neighbours": "O at 1.84, 1.91, 2.02 and 2.18 Å; nearest metal In at 2.98 Å", "from_the_defect_Å": 3.22, "in_the_perfect_film": "O at 1.80, 1.87 and 1.97 Å; nearest metal In at 2.99 Å", "moved_from_there_Å": 0.52, "initial-state_shift_in_r²SCAN_eV": 0.41, "of_which_the_change_from_the_perfect_film_eV": -0.44, "shift_with_the_hole_eV": {"r²SCAN": 0.43, "LAK": 0.44, "HSE06": 0.43}}], "other_atoms_within_4_Å": {"columns": "the atom (and its neighbours), its distance from the defect in Å, its initial-state shift in r²SCAN, and the change in that from the perfect film, in eV", "rows": ["O 105 (Ga2Zn) 2.55 0.02 0.14", "O 128 (In3Ga) 2.65 0.46 0.04", "In 30 (6 O) 2.67 0.19 0.23", "Ga 38 (4 O) 2.70 0.10 0.10", "In 8 (6 O) 2.77 0.05 0.25", "O 125 (InGa2Zn) 2.77 0.42 0.14", "In 27 (7 O, was 6 O) 2.84 0.37 0.32", "O 96 (In2Zn) 2.96 -0.03 -0.13", "O 140 (In4) 3.00 0.35 0.01", "O 167 (In2Ga) 3.00 0.19 0.04", "Ga 41 (4 O) 3.16 0.08 0.03", "O 107 (In2Ga) 3.18 0.21 0.05", "O 75 (In3Zn) 3.21 0.17 -0.13", "In 6 (6 O) 3.24 0.26 0.01", "O 99 (In2Ga, was InGa2) 3.43 0.00 0.24", "Ga 33 (4 O) 3.48 -0.05 0.07", "O 108 (InGa2Zn) 3.94 0.29 0.22"]}, "initial-state_shifts_in_r²SCAN_of_the_cell's_95_O_other_than_a_hydroxyl's": {"mean_change_from_the_perfect_film_of_the_10_within_4_Å_eV": 0.06, "greatest_eV": {"here": 0.71, "at_the_same_sites_in_the_perfect_film": 0.69}, "number_over_+0.8_eV": {"here": 0, "at_the_same_sites_in_the_perfect_film": 0}}, "rough_addition_to_the_shifts_beside_the_defect_if_it_were_alone,_with_no_background_or_free_carriers,_as_a_point_charge_in_the_film's_calculated_static_permittivity_eV": 0.2, "mean_seconds_for_one_hole_on_16_vCPUs,_with_the_last_two_starting_from_r²SCAN's_orbitals": {"the start in PBEsol": 279, "r²SCAN": 456, "LAK": 592, "HSE06": 3060}, "run_times": ["r²SCAN ground state, with core levels and field gradients, in VASP, 2 runs (168 to 169 atoms): 425 to 525 s each on 16 vCPUs (Intel Xeon).", "single points with a core hole in r²SCAN, then LAK, then HSE06, in VASP, 2 runs (169 atoms): 3,728 to 5,049 s each on 16 vCPUs (AMD EPYC, Intel Xeon).", "LAK ground state, with core levels and field gradients, in VASP (169 atoms): 503 s on 16 vCPUs (Intel Xeon).", "HSE06 ground state, with core levels and field gradients, in VASP (169 atoms): 3,495 s on 16 vCPUs (AMD EPYC)."]}